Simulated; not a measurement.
{"formula": "CoSb3", "space_group": "Im-3", "property": "elastic stiffness", "method": {"name": "r²SCAN, from the stresses under strains of about 1% with the atoms relaxed, at 0 K", "program": "dft", "known_error": "In our tests of r²SCAN on semiconductors and insulators without moments, the bulk modulus was typically 6% from the measured one (167 crystals), and the shear modulus 4%, mostly too high (57)."}, "notes": ["The constants are the independent ones, in Voigt's notation.", "The first three moduli are a polycrystal's, as Hill's means of Reuss's and Voigt's bounds, and they give the sound speeds and the Debye temperature. The hydrostatic bulk modulus is a single crystal's, in the limit of zero pressure. The minimum conductivity is Cahill's estimate of what vibrations alone would carry in the same solid fully disordered, at high temperature, and isn't the crystal's.", "An elastically stable crystal can still have unstable vibrations.", "The values leave out spin–orbit coupling."], "caution": "The crystal's structure or ground state is in some doubt; see the notes after the results.", "values": {"bulk_modulus_GPa": 92.1, "shear_modulus_GPa": 65.9, "young_modulus_GPa": 160, "poisson_ratio": 0.21, "elastically_stable": true, "elastic_constants_GPa": {"C11": 201, "C12": 37.9, "C44": 57.3}, "density_g_per_cm3": 7.59, "hydrostatic_bulk_modulus_GPa": 92.1, "bulk_modulus_bounds_GPa": [92.1, 92.1], "shear_modulus_bounds_GPa": [64.9, 66.9], "universal_anisotropy_index": 0.15, "bulk_over_shear_modulus": 1.4, "young_moduli_along_x_y_z_GPa": [188, 188, 188], "linear_compressibilities_along_x_y_z_per_TPa": [3.62, 3.62, 3.62], "longitudinal_sound_speed_km_per_s": 4.87, "transverse_sound_speed_km_per_s": 2.95, "mean_sound_speed_km_per_s": 3.26, "debye_temperature_K": 340, "minimum_lattice_thermal_conductivity_W_per_m_K": 0.74}, "measured": ["The measured isotropic Young's modulus is 148 GPa, by ultrasound and nanoindentation, on a dense polycrystal (Recknagel et al., Science and Technology of Advanced Materials, 2007).", "The measured isotropic Poisson's ratio is 0.22 (quoted by Möchel et al., Physical Review B, 2011).", "The measured longitudinal speed of sound is 4.59 km/s (quoted by Guo et al., Scientific Reports, 2015).", "The measured transverse speed of sound is 2.64 km/s (quoted by Guo et al., Scientific Reports, 2015).", "The measured Debye temperature is 307 K, from the speed of sound (quoted by Möchel et al., Physical Review B, 2011).", "Crystals usually soften as they warm, so a modulus that is measured at room temperature tends to lie below the true one at 0 K.", "Measured: Debye temperature 307 K (skutterudite).", "Measured: Debye temperature 307 K (skutterudite, 298 K, from elastic constants, 99.5% dense).", "Measured: Poisson's ratio 0.2 (skutterudite, 298 K, 99% dense).", "Measured: Poisson's ratio 0.23 (skutterudite, 298 K, 99% dense).", "Measured: Young's modulus 136 GPa (skutterudite, 298 K, 99% dense).", "Measured: bulk modulus 84 GPa (skutterudite).", "Measured: bulk modulus 90 GPa (skutterudite).", "Measured: density 7.63 g/cm³ (skutterudite, single crystal, X-ray density from cell constant, single-crystal X-ray diffraction).", "Measured: density 7.64 g/cm³ (skutterudite, 298 K, X-ray density).", "Measured: density 7.64 g/cm³ (skutterudite).", "Measured: longitudinal speed of sound 4.76 km/s (skutterudite, 298 K, 99% dense).", "Measured: longitudinal speed of sound 4.59 km/s.", "Measured: longitudinal speed of sound 4590 m/s (skutterudite).", "Measured: mean speed of sound 2.93 km/s (pulse echo).", "Measured: mean speed of sound 2.934 km/s.", "Measured: shear modulus 57 GPa (skutterudite, 298 K, 95% dense).", "Measured: shear modulus 60 GPa (skutterudite, 298 K, 99% dense).", "Measured: transverse speed of sound 2.64 km/s (skutterudite, 298 K, 99.5% dense).", "Measured: transverse speed of sound 2788 m/s.", "Measured: transverse speed of sound 2.83 km/s (skutterudite, 298 K, 99% dense)."], "structure": {"cell": {"a": 9.056}, "sites": [["Co", "8c", 0.25, 0.25, 0.25], ["Sb", "24g", 0, 0.1586, 0.334]], "relaxed_in": "r²SCAN", "starting_structure": "a measured one from the Crystallography Open Database"}, "ground_state": {"method": "r²SCAN", "program": "dft", "energy_above_hull_meV_per_atom": 0, "magnetic_order": "none"}, "notes_on_the_results": {"notes": ["The remaining notes are on the crystal's structure and ground state.", "In r²SCAN, a gap as narrow as this crystal's is often half the real one, or less."]}, "run_times": {"this_property": ["r²SCAN relaxation in a fixed cell for the elastic constants, 2 runs (16 atoms, 8×8×8 k-mesh, 4 steps): 2.5 to 2.8 min each on 16 vCPUs (AMD EPYC)."]}}